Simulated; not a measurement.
{"formula": "Sc2Zr", "space_group": "Cmcm", "property": "optical response and colour of a metal", "method": {"name": "r²SCAN", "program": "dft", "known_error": "In our tests on 21 metals, its reflectance near 633 nm missed the measured one by 4 percentage points in the median, but by 19 to 28 in copper, TiN and AuAl₂, and in an earlier test by 38 in VN."}, "notes": ["The spectrum is that of independent particles, without local fields or spin–orbit coupling. The free electrons' damping isn't calculated, but taken as 0.1 eV. The transitions between bands are smeared by 0.1 eV, and their lifetimes, which would smooth peaks and dips, are left out.", "A reflectance is a flat surface's at normal incidence, and the colour is that of its mirror reflection in daylight. They and ε are means over polarisations. The film is free-standing and has that mean ε, and the sunlight is AM1.5G. The sphere is far smaller than the wavelength, and a value for a range is a mean over photon energy.", "These are the figures of the magnetic order that is given, and can change much with that order. The plasma energy and colour can be far off if the moments are false.", "The lowest plasmon is taken as the first energy at which ε₁ rises through zero with an ε₂ under 2, or under 5 if that zero is sharp. The strongest peak of energy loss can lie far higher. Over 8 eV ε₁ often grazes zero, so the plasmon can be many eV wide, and another zero could have counted. Its energy hasn't been tested against measurement."], "caution": "The crystal's structure or ground state is in some doubt; see the notes after the results.", "values": {"unscreened_plasma_energy_of_free_electrons_eV": 2.88, "least_unscreened_plasma_energy_over_polarisations_eV": 2.09, "polarisation_of_plasmon_and_onset": "along c", "lowest_plasmon_eV": 8.18, "interband_onset_eV": null, "reflectance_percent": {"450 nm": 58, "550 nm": 56, "633 nm": 58, "650 nm": 57}, "permittivity_at_633_nm": {"ε1": -1.1, "ε2": 24}, "interband_ε2": {"0.5 eV": 53, "0.75 eV": 23, "1 eV": 25, "1.25 eV": 25, "1.5 eV": 26, "2 eV": 23, "3 eV": 13, "5 eV": 5.4}, "plasmonic_quality_−ε1/ε2_at_633_nm": 0.04, "colour_CIELAB": {"L*": 80, "a*": 2, "b*": -1, "C*": 2}, "sunlight_absorbed_by_an_opaque_piece_percent": 43, "daylight_through_a_10_nm_film_percent": 21, "width_of_hyperbolic_range_eV": 0.0, "absorption_of_a_small_sphere_in_water_um2_per_um3": {"400 to 700 nm": 15, "700 to 1350 nm": 4.9}, "mean_interband_ε2_from_800_to_2500_nm": 27}, "structure": {"cell": {"a": 9.962, "b": 5.697, "c": 5.111}, "sites": [["Sc", "8g", 0.1636, 0.1695, 0.25], ["Zr", "4c", 0, 0.6609, 0.25]], "relaxed_in": "r²SCAN", "starting_structure": "a calculated one from the Alexandria database"}, "ground_state": {"method": "r²SCAN", "program": "dft", "energy_above_hull_meV_per_atom": 23, "magnetic_order": "ferromagnetic", "kind_of_order_is_decided_in_this_method": false}, "notes_on_the_results": {"notes": ["The free electrons' plasma energy is 2.88 eV (2.1 along a, 2.7 along b and 3.7 along c). The plasmon is given for light polarised along c, where the crystal conducts best. That polarisation's ε₁ first rises through zero at 0.90 eV, but with an ε₂ of 25 that is too damped to count as a plasmon. The lowest zero that is sharp, or has little loss, is the plasmon at 8.18 eV. By axis, the lowest plasmons are: 6.17 eV (a zero at 0.22 eV is too damped) along a, 6.18 eV (a zero at 0.84 eV is too damped) along b and none under 8 eV (a zero at 0.90 eV is too damped) along c.", "Up to 8 eV, the mean ε₂ of the transitions between bands has a local peak of 6.4 at 7.1 eV. For light polarised along c, the ε₂ of the transitions between bands is already over 1 at 0.3 eV, the lowest energy that is looked at, so no onset is given. A clear window, in which it stays under 1 just above the plasmon, is looked for only where the plasmon lies under 5 eV.", "At 633 nm, by axis, ε is 1.6 + 25i along a, 2.0 + 23i along b and −6.8 + 23i along c. Depending on the polarisation, it reflects 56% along a, 55% along b and 62% along c, a contrast of 7 points.", "The absorption of a small sphere of it in water has no strong, clear peak between 0.5 and 5 eV, but rises to 96 μm² per μm³ by 5 eV. The sphere's plasmon needs ε₁ near −3.5 and a small ε₂.", "From 6.17 eV to 7.09 eV, ε₁ is negative for one polarisation and positive for another, and that is the widest of several such stretches. But to count as hyperbolic it has to be larger in size than ε₂ in both, and no such range is 0.05 eV wide. Within that stretch it comes nearest at 6.42 eV, where ε is 0.95 + 2.3i along a, 0.92 + 2.4i along b and −0.93 + 2.2i along c.", "The remaining notes are on the crystal's structure and ground state.", "Another structure of this formula, one from the Materials Project in space group C2/m, lies 18 meV per atom below the crystal.", "The magnetic order is undecided, since the lowest states are too close to rank with confidence. DFT often gives a metal weak moments that the real one lacks, so this one's may not be real."]}, "run_times": {"this_property": ["r²SCAN single point with independent-particle optics (6 atoms, 640 k-points, 320-point k-mesh for the optics, 107 bands, k·p interpolation between the k-points, spin-polarised): 64 s on 16 vCPUs (Intel Xeon)."]}}